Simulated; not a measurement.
{"subject": "Diffusion of one Pt adatom on 4H-SiC(0001), with one H on each top Si atom", "series": ["Adatoms on 4H-SiC(0001), with one H on each top Si atom, in which the adatom changes"], "substrate": "The cell has C₄₈H₂₄Si₄₈ and one adatom, in 10.65 × 10.65 Å at 120°, and is 26.3 Å high. The slab was cut from the bulk crystal, with 4 bilayers and an H-capped back. The lowest bilayer and its H are held. Its lattice constants are r²SCAN+rVV10's. It ends on a hexagonally stacked bilayer, which is one of this polytype's two sorts of terrace. The clean slab was relaxed in each semilocal method, also from one random shake, which found nothing lower by over 0.02 eV.", "method": {"r²SCAN+rVV10": "Plane-wave PAW in the DFT code, with a cutoff of 570 eV (the middle of a smooth one), 2 × 2 k-points centred on Γ, Gaussian smearing of 0.01 eV extrapolated to zero, and a dipole correction. Spin is collinear, with a free moment. Each site and saddle is converged to 0.03 eV/Å on DFT's own forces, and each saddle's DFT curvature along its path is negative or nearly zero, unless a doubt says otherwise. Forces had an SCF tolerance of 1e-6 eV an atom, which is looser than the default. Each energy had the default, and the program's search for lower electronic states.", "rev-vdW-DF2": "Converged in the same way in the same cell, with a cutoff of 510 eV. Its points began at r²SCAN+rVV10's, and it had no search of its own for other sites or paths.", "PBEsol": "Converged in the same way in the same cell, with a cutoff of 510 eV. Its points began at r²SCAN+rVV10's, and it had no search of its own for other sites or paths.", "HSE06+D3(BJ)": "Single points on r²SCAN+rVV10's structures, at 510 eV, with the search for lower electronic states. D3 has its published weights, under which its coefficients can jump along a path, so the barriers are HSE06's without it. Only each route's highest saddle was repeated.", "search": "The learned potential PET-MAD-S v1.6.0, corrected to this case's 18 r²SCAN+rVV10 points, proposed the structures. From 6 unlike places it found 1 site and traced 3 paths between sites. Exchange with the surface's atoms isn't covered. Every energy here is DFT's, but which sites a saddle joins, and the stability of each point in other directions, rest on that corrected potential. Two uncorrected potentials also relaxed starts on and between the surface's caps, and gave no new low site. Routes that stop at a minimum beneath the surface weren't sought.", "left_out": "The energies have no zero-point or thermal part, and no spin–orbit coupling. The cell is neutral, and the surface has no defects but those named."}, "known_errors": ["Against 87 measured barriers on flat faces, mostly of metals, r²SCAN+rVV10's median error is 26% (0.08 eV), more often too high than too low, which misses our mark of 20%. Between cases that share an adatom or a substrate and differ by over 0.1 eV, it has the right order in 169 of 186 pairs, with a mean error of 47% of the mean difference. The measurements have errors too, and those of different laboratories sometimes differ severalfold. Only 9 of them aren't on metals (Ge(001), Si(001), TiO2(110), graphene), and there the median error is 31% (0.09 eV), or 26% in PBEsol.", "Against 26 measured adsorption energies of metal atoms, nearly all on metals, r²SCAN+rVV10's median error is 26% (0.53 eV; always guessing the measured median gives 15%), and it binds too strongly in 21. That misses our mark of 10%.", "A harder search from other starts, begun on another potential, was made for 19 random cases of this sort (4 slower ones, on the less symmetric faces above all, had not ended, and may do worse). It changed 1 of 18 barriers by over 0.03 eV (+0.12 eV), and 3 more had a value in only one of the searches. Rearranged structures are only met by chance, and it met one over 0.1 eV below the usual search's lowest in 4 of those cases. In one its lowest site was 0.1 eV (3%) lower.", "Thicker or wider slabs of this sort weren't tried with an adatom."], "meanings": "An adsorption energy is from the clean slab and the free atom, and is negative where the atom binds. A barrier for hopping is the highest saddle on the lowest route that was found from the adatom's lowest site to a copy of it, less that site's energy. A structure counts as rearranged, and not as a site, if an atom of the slab has left its place, or if the adatom lies over 2 Å below where it would touch the slab from above (by covalent radii). Hydrogen isn't counted in that height, and at a site the hydrogens may have turned, and one may have left its atom, by up to 4.2 Å.", "doubts": ["Some of these results are doubtful; see the notes after them."], "energies_eV": {"barrier for hopping, in the easiest direction": {"r²SCAN+rVV10": 0.267, "rev-vdW-DF2": 0.255, "PBEsol": 0.32, "HSE06": 0.272}, "adsorption energy": {"r²SCAN+rVV10": -4.277, "rev-vdW-DF2": -4.201, "PBEsol": -4.767, "HSE06+D3(BJ)": -4.083}}, "agreement_between_methods": ["The barrier for hopping spans 0.065 eV among these 4 methods, or 23% of their mean size.", "The adsorption energy spans 0.684 eV among these 4 methods, or 16% of their mean size.", "They agree on the sign of each energy that more than one of them gives."], "rates_per_second": {"about": "At 25, 100, 250 and 400 °C, for crossing one copy of that saddle from the site that its barrier counts from, by transition-state theory with no tunnelling or recrossing. Every method takes r²SCAN+rVV10's prefactors, which treat the adatom alone, on a held slab, as a quantum harmonic oscillator. The prefactors haven't been checked against measurements, and an error of 0.1 eV in a barrier changes a rate 49-fold at 25 °C and 5.6-fold at 400 °C.", "hopping, in the easiest direction": {"prefactor": "2.1e12, 2.1e12, 2.1e12, 2.1e12 (from vibrations of 2.1, 4.9 and 5.0 THz at the site, and 4.6 and 5.3 THz across the saddle)", "r²SCAN+rVV10": "6.5e7, 5.2e8, 5.6e9, 2.1e10", "rev-vdW-DF2": "1.0e8, 7.6e8, 7.3e9, 2.6e10", "PBEsol": "8.2e6, 1.0e8, 1.7e9, 8.4e9", "HSE06": "5.3e7, 4.5e8, 5.0e9, 1.9e10", "fastest_over_slowest": "13, 7.5, 4.2, 3.1"}}, "routes_in_r²SCAN+rVV10": {"barrier for hopping, in the easiest direction": "Routes of this height span the whole plane. On the corrected potential one of them has 4 moves, of 0.9, 1.0, 0.9 and 1.1 Å, and advances by (-2.7, 1.5) Å."}, "sites_and_saddles_in_r²SCAN+rVV10": {"lowest site": {"nearest_neighbours_A": "1 H at 1.55, 1 H at 1.92, 1 Si at 2.24", "height_over_the_clean_slab's_outermost_atom_A": 0.54, "most_displaced_atom_of_the_slab": "H, by 1.23 Å, with its neighbours 1 Pt at 1.55 Å", "adatom's_Bader_charge_e": -0.65, "adatom's_Hirshfeld_moment_muB": 0.0, "highest_filled_and_lowest_empty_level_at_the_sampled_k_points_from_the_vacuum_eV": {"r²SCAN+rVV10": [-5.83, -3.32], "HSE06+D3(BJ)": [-6.33, -3.1]}, "atoms_around_the_adatom_A": "Pt 0.00 0.00 0.00; H 1.13 -0.87 0.60; H -1.55 1.02 -0.50; Si 0.85 -0.43 -2.02; H -1.78 -2.07 -0.53; H 0.89 2.63 -0.57; Si -1.69 1.05 -2.07; C 0.04 1.12 -2.74; C 0.03 -2.00 -2.66; Si -1.74 -2.01 -2.02; Si 0.92 2.63 -2.06; H 0.91 -3.54 -0.54; C -2.62 -0.46 -2.64; C 2.66 -0.46 -2.60; H 3.60 1.11 -0.53; H 3.60 -2.02 -0.53; Si 0.92 -3.53 -2.03"}, "saddle of the hop": {"energy_over_the_lowest_site_eV": 0.267, "nearest_neighbours_A": "1 H at 1.52, 1 Si at 2.23", "height_over_the_clean_slab's_outermost_atom_A": 0.69, "most_displaced_atom_of_the_slab": "H, by 1.37 Å, with its neighbours 1 Pt at 1.52 Å", "adatom's_Bader_charge_e": -0.69, "adatom's_Hirshfeld_moment_muB": 0.0, "highest_filled_and_lowest_empty_level_at_the_sampled_k_points_from_the_vacuum_eV": {"r²SCAN+rVV10": [-5.78, -3.2], "HSE06+D3(BJ)": [-6.29, -2.96]}, "adatom's_rough_share_of_the_motion_along_the_path": 0.76, "atoms_around_the_adatom_A": "Pt 0.00 0.00 0.00; H 1.48 0.01 0.36; Si 0.56 -0.01 -2.15; H -2.01 1.44 -0.68; H -2.01 -1.45 -0.68; H 0.56 3.08 -0.69; H 0.56 -3.09 -0.69; C -0.30 1.54 -2.82; C -0.30 -1.55 -2.82; Si -2.06 1.52 -2.20; Si -2.06 -1.53 -2.20; C 2.35 -0.01 -2.76; H 3.28 1.55 -0.67; H 3.28 -1.56 -0.67; Si 0.58 3.07 -2.18; Si 0.58 -3.08 -2.18; C -2.96 -0.01 -2.80; Si 3.25 1.53 -2.16; Si 3.25 -1.54 -2.16"}}, "clean_surface": {"band_edges_on_a_Γ_centred_3x3_mesh_from_the_vacuum_eV": {"r²SCAN+rVV10": [-6.13, -3.29], "HSE06+D3(BJ)": [-6.49, -3.07]}, "the_same_at_the_k_points_of_the_adatom's_runs,_which_can_miss_the_edges": {"r²SCAN+rVV10": [-6.13, -3.29], "HSE06+D3(BJ)": [-6.49, -3.07]}}, "free_atom": {"moment_muB": {"r²SCAN+rVV10": 2.0, "rev-vdW-DF2": 2.0, "PBEsol": 2.0, "HSE06+D3(BJ)": 2.0}, "has_fractional_occupations_in": ["rev-vdW-DF2", "PBEsol"]}, "notes_on_the_results": {"doubts": ["At the lowest site one Si–H bond has gone from 1.49 to 2.67 Å, with that H 1.55 Å from the adatom. So the adsorption energy includes a partial or whole reaction with the surface, and a hop may break and remake such bonds. Routes on which the atom carries that H away weren't counted, and may be far easier."]}, "run_times": ["r²SCAN+rVV10 relaxation of a clean slab (120 atoms): 69 s on 16 vCPUs (AMD EPYC).", "search for sites and paths on the learned potential PET-MAD-S v1.6.0 (121 atoms): 106 s on 16 vCPUs (AMD EPYC).", "r²SCAN+rVV10 single points that steer the search in the DFT code, 4 runs (121 atoms): 121 to 274 s each on 16 vCPUs (AMD EPYC 9755, Intel Xeon, Intel Xeon 6975P-C).", "search for sites and paths on the learned potential PET-MAD-S v1.6.0, corrected to the DFT points so far, 2 runs (121 atoms): 185 to 201 s each on 16 vCPUs (AMD EPYC).", "r²SCAN+rVV10 points that settle a minimum, and its search for lower states, in the DFT code (121 atoms): 378 s on 16 vCPUs (Intel Xeon).", "r²SCAN+rVV10 points that settle a saddle, and its search for lower states, in the DFT code, 3 runs (121 atoms): 250 to 753 s each on 16 vCPUs (AMD EPYC, Intel Xeon).", "search for sites between the caps, on the learned potential PET-MAD-S v1.6.0 (121 atoms): 105 s on 16 vCPUs (AMD EPYC).", "search for sites between the caps, on the learned potential PET-OMat-S v1.0.0 (121 atoms): 53 s on 16 vCPUs (AMD EPYC).", "r²SCAN+rVV10 single point of a clean slab, with the search for lower states, in the DFT code (120 atoms): 108 s on 16 vCPUs (Intel Xeon).", "r²SCAN+rVV10 states of a free atom in the DFT code (1 atoms): 323 s on 8 vCPUs (AMD EPYC).", "r²SCAN+rVV10 single point of a clean slab, for its band edges, in the DFT code (120 atoms): 12 s on one H200.", "r²SCAN+rVV10 single points for the adatom's vibrations in the DFT code, 2 runs (121 atoms): 119 to 605 s each on 16 vCPUs (AMD EPYC, Intel Xeon).", "rev-vdW-DF2 relaxation of a clean slab, 2 runs (120 atoms): 32 to 186 s each on 16 vCPUs (Intel Xeon, Intel Xeon 6975P-C).", "rev-vdW-DF2 single point of a clean slab, with the search for lower states, in the DFT code (120 atoms): 129 s on 16 vCPUs (Intel Xeon).", "rev-vdW-DF2 states of a free atom in the DFT code (1 atoms): 52 s on 8 vCPUs (AMD EPYC).", "rev-vdW-DF2 points that settle a minimum, and its search for lower states, in the DFT code (121 atoms): 311 s on 16 vCPUs (Intel Xeon).", "rev-vdW-DF2 points that settle a saddle, and its search for lower states, in the DFT code, 3 runs (121 atoms): 172 to 316 s each on 16 vCPUs (Intel Xeon).", "PBEsol relaxation of a clean slab, 2 runs (120 atoms): 14 to 62 s each on 16 vCPUs (AMD EPYC, Intel Xeon 6975P-C).", "PBEsol single point of a clean slab, with the search for lower states, in the DFT code (120 atoms): 102 s on 16 vCPUs (Intel Xeon).", "PBEsol states of a free atom in the DFT code (1 atoms): 22 s on 8 vCPUs (AMD EPYC).", "PBEsol points that settle a minimum, and its search for lower states, in the DFT code (121 atoms): 263 s on 16 vCPUs (Intel Xeon).", "PBEsol points that settle a saddle, and its search for lower states, in the DFT code, 3 runs (121 atoms): 152 to 315 s each on 16 vCPUs (Intel Xeon).", "HSE06+D3(BJ) single point of a clean slab, with the search for lower states, in the DFT code (120 atoms): 382 s on 32 vCPUs (AMD EPYC).", "HSE06+D3(BJ) states of a free atom in the DFT code (1 atoms): 70 s on 8 vCPUs (AMD EPYC).", "HSE06+D3(BJ) single point of a clean slab, for its band edges, in the DFT code (120 atoms): 96 s on 32 vCPUs (AMD EPYC 9755).", "HSE06+D3(BJ) single points, with the search for lower states, in the DFT code (121 atoms): 1,197 s on 32 vCPUs (Intel Xeon)."]}